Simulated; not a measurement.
{"formula": "AgMgAsO4", "space_group": "I-4", "property": "relaxed structure and formation energy", "method": {"name": "r²SCAN", "program": "dft", "known_error": "On oxides and halides in our tests, it missed measured formation enthalpies by 0.07 eV per atom and volumes by 1% on average. Its competing phases and elements may have used any of our builds. Put on one zero, their energies agreed within 0.13 meV per atom in nine of ten, but about one magnetic run in fifty ended in another state."}, "notes": ["A learned potential took the relaxation's first steps, and DFT finished it. No distortion of lower symmetry was looked for, except any that an order of spins or orbitals brings, so the crystal may be unstable against one.", "The hull is built from a list of measured and predicted phases of these elements, in the same method. Most of those were relaxed by a learned potential and then loosely by DFT, which in a few left the potential's cell as it was.", "In our tests the cohesive energies of 22 transition metals missed by 0.4 eV per atom on average, and a compound carries its elements' errors in proportion.", "The formation energy is relative to fcc Ag, hcp Mg, black As (not its usual form) and O₂ molecules.", "Our list of phases has no other structure of this formula, so none was compared.", "r²SCAN puts Cu's and Ag's filled d levels too high, so such a compound's gap is typically 0.8 to 1.5 eV too narrow, and can close."], "structure": {"cell": {"a": 5.25, "c": 7.857}, "sites": [["Ag", "2a", 0, 0, 0], ["Mg", "2b", 0, 0, 0.5], ["As", "2c", 0, 0.5, 0.25], ["O", "8g", 0.1494, 0.2806, 0.3713]], "relaxed_in": "r²SCAN", "before_relaxation": {"source": "a calculated one from the Alexandria database", "space_group": "I-4", "cell": {"a": 5.324, "c": 7.994}, "sites": [["Ag", "2a", 0, 0, 0], ["Mg", "2b", 0, 0, 0.5], ["As", "2c", 0, 0.5, 0.25], ["O", "8g", 0.1504, 0.2796, 0.3716]]}}, "values": {"formation_energy_eV_per_atom": -1.623, "energy_above_hull_meV_per_atom": 55, "cohesive_energy_eV_per_atom": 4.31, "band_gap_eV": 2.19, "gap_is_direct": false, "least_direct_gap_eV": 2.49, "density_g_per_cm3": 4.16, "volume_Å3_per_atom": 15.47, "magnetic_order": "none", "dimensions_of_bonding": 3, "is_polar": false, "nearest_neighbours_Å": {"As–O": 1.69, "Mg–O": 1.95, "Ag–O": 2.4}, "neighbours": {"Ag": "4 O at 2.40 Å [AgO₄, with angles of 100 and 130°]", "Mg": "4 O at 1.95 Å [MgO₄ tetrahedron, angles 106 to 118°]", "As": "4 O at 1.69 Å [AsO₄ tetrahedron]", "O": "1 As at 1.69 Å, 1 Mg at 1.95 Å and 1 Ag at 2.40 Å"}, "shortest_distances_of_other_pairs_Å": {"Ag–Mg": 3.71}, "lowest_mixture_of_other_formulas": [{"formula": "AgMg4(AsO4)3", "space_group": "I-42d", "share_of_atoms": 0.714, "formation_energy_eV_per_atom": -2.047, "structure_is_by_analogy": true}, {"formula": "Ag3AsO4", "space_group": "C2/c", "share_of_atoms": 0.286, "formation_energy_eV_per_atom": -0.757, "structure_is_by_analogy": true}], "energy_above_that_mixture_meV_per_atom": 55}, "notes_on_the_results": {"notes": ["Through its 4 O, Ag shares corners with 4 Mg and 4 As. Through its 4 O, Mg shares corners with 4 Ag and 4 As. Through its 4 O, As shares corners with 4 Ag and 4 Mg.", "No moments survive from a start with parallel spins.", "The band gap is indirect, from a point near k = (0.22, 0.06, 1) to Γ. The least direct gap lies at Γ. Here k is in the reciprocal axes of the conventional cell."]}, "run_times": {"relaxation_and_ground_state": ["The learned potential PET-MAD, first guess at the structure, which DFT may not use (7 atoms): 16 s on 4 vCPUs (AMD EPYC).", "r²SCAN single point, 2 runs (7 atoms): 8 s (72 k-points, spin-polarised) and 9 s (7×7×7 k-mesh) on 4 vCPUs (AMD EPYC).", "r²SCAN relaxation (7 atoms, 72 k-points, 4 steps): 9 s on 4 vCPUs (AMD EPYC).", "r²SCAN single point with band energies, 3 runs (7 atoms, 72 k-points): from 7 s (bands at 13 k-points) to 11 s (bands at 79 k-points) on 4 vCPUs (AMD EPYC), summing to 25 s.", "Together these used 4.5 vCPU-minutes."]}}